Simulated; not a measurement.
{"formula": "Sr6Ca2Mg", "space_group": "P4_2/mnm", "property": "Bader charges", "method": {"name": "r²SCAN, with Bader's analysis of the density", "program": "our DFT code", "known_error": "In our tests on over 100 crystals, our DFT code's and VASP's mean charges of an element differed by 0.01 e in the median, and by about 0.3 e at most, in perchlorates, where our DFT code's match a calculation with all the electrons."}, "notes": ["A Bader charge is not an oxidation state: in a salt it's usually smaller, and in an alloy it also counts how the atoms share the space.", "Our own script averages the atoms' charges, and gives any maximum of the density on a bond between two like atoms of a non-metal or metalloid to those atoms.", "Electrons between the atoms, as in an electride, count as an atom's unless the density has a maximum there."], "caution": "The crystal's structure or ground state is in some doubt; see the notes after the results.", "structure": {"cell": {"a": 12.012, "c": 6.114}, "sites": [["Sr", "4f", 0.3707, 0.3707, 0], ["Sr", "8i", 0.0232, 0.3188, 0], ["Ca", "4g", 0.3087, 0.6913, 0], ["Mg", "2a", 0, 0, 0]], "relaxed_in": "r²SCAN", "starting_structure": "a calculated one from the Alexandria database"}, "values": {"mean_charges_e": {"Sr": 0.76, "Ca": -1.28, "Mg": -1.99}, "mean_basin_volumes_Å3": {"Sr": 36.9, "Ca": 74.1, "Mg": 71.4}}, "ground_state": {"method": "r²SCAN", "program": "our DFT code", "energy_above_hull_meV_per_atom": 55, "magnetic_order": "ferromagnetic", "kind_of_order_is_decided_in_this_method": false}, "notes_on_the_results": {"notes": ["The remaining notes are on the crystal's structure and ground state.", "The magnetic order is undecided, since no order with opposed spins was tried. DFT often gives a metal weak moments that the real one lacks, so this one's may not be real."]}, "run_times": {"this_property": ["Our DFT code, r²SCAN single point with Bader charges (18 atoms, 108 k-points, spin-polarised): 2.5 min on 16 vCPUs (AMD EPYC)."]}}